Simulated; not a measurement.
{"formula": "La2MgIn", "space_group": "P4/mmm", "property": "plasma frequency and Fermi velocity", "method": {"name": "r²SCAN", "program": "The DFT code and BoltzTraP2 26.3.1", "known_error": "In our tests on 28 metals, its plasma frequencies missed the measured ones by 13% in the median and were mostly too high, most of all in the magnets Fe and FeSn, at 1.7 and 2.6 times the measured."}, "notes": ["BoltzTraP2 interpolated the bands from 540 irreducible k-points. The sums over the Fermi surface are at 300 K, without spin–orbit coupling. The plasma frequency is Drude's, unscreened. All electrons are taken to have one mean free path λ, which isn't calculated. Correlations that make electrons heavier are left out.", "These are the figures of the magnetic order that is given, and can change much with that order."], "caution": "The crystal's structure or ground state is in some doubt; see the notes after the results.", "values": {"plasma_frequency_eV": 2.84, "rms_fermi_velocity_1e5_m_per_s": 3.42, "resistivity_times_mean_free_path_1e-16_ohm_m2": 21.9, "lowest_plasma_frequency_eV": 2.72, "highest_plasma_frequency_eV": 3.06, "resistivity_times_mean_free_path_along_best_axis_1e-16_ohm_m2": 19.9, "resistivity_times_mean_free_path_along_worst_axis_1e-16_ohm_m2": 23.0}, "structure": {"cell": {"a": 5.531, "c": 4.081}, "sites": [["La", "2e", 0, 0.5, 0.5], ["Mg", "1a", 0, 0, 0], ["In", "1c", 0.5, 0.5, 0]], "relaxed_in": "r²SCAN", "starting_structure": "a calculated one from the Open Quantum Materials Database"}, "ground_state": {"method": "r²SCAN", "program": "dft", "energy_above_hull_meV_per_atom": 26, "magnetic_order": "antiferromagnetic", "kind_of_order_is_decided_in_this_method": false}, "notes_on_the_results": {"notes": ["The plasma frequency is 2.72 eV in the ab plane and 3.06 along c, with a root mean square of 2.84. On their own k-mesh, these sums have 0.82 states per eV and atom at the Fermi level.", "The resistivity times λ is 23.0 × 10⁻¹⁶ Ω m² in the ab plane and 19.9 along c, with a harmonic mean of 21.9.", "The remaining notes are on the crystal's structure and ground state.", "Another structure of this formula, one built by analogy with a form of Pr₂MgIn, in space group Fm-3m, lies 15 meV per atom below the crystal.", "DFT often gives a metal weak moments that the real one lacks, so this one's may not be real."]}, "run_times": {"this_property": ["r²SCAN single point with band energies, 7 runs (8 atoms, 810 k-points, spin-polarised): from 16 s (bands at 40 k-points) to 39 s (bands at 540 k-points) on 16 vCPUs (AMD EPYC), summing to 3.4 min.", "BoltzTraP2, band interpolation and Boltzmann transport, 4 runs (8 atoms): from 3 s (14 bands, 40 irreducible k-points) to 6 s (18 bands, 540 irreducible k-points) on 4 vCPUs (AMD EPYC), summing to 16 s.", "Together these used 55 vCPU-minutes."]}}